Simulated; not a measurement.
{"formula": "Ba2SiSe4", "space_group": "P2_1/m", "property": "refractive index and optical absorption", "method": {"name": "r²SCAN+rVV10 by independent particles, moved to HSE06's gap, without excitons, local fields, phonons or spin–orbit coupling", "program": "dft", "known_error": "In our tests on 54 crystals with direct gaps over 1.2 eV, it missed the refractive index measured below the gap by 3% on average, while Abbe numbers were about a quarter too high, and absorption near the edge was often only half the measured."}, "notes": ["The onsets share the error of HSE06's gap. In our tests on 150 semiconductors to which it gave 1 to 4 eV, HSE06 missed the measured gap by 0.3 eV on average, and was up to about 1 eV too narrow in ionic ones.", "The remaining notes are on the crystal's structure and ground state.", "The gap in r²SCAN+rVV10 is typically 20 to 30% too narrow, by our tests."], "caution": "The crystal's structure or ground state is in some doubt; see the notes after the results.", "values": {"refractive_index_at_long_wavelengths": 2.32, "electronic_permittivity": 5.36, "refractive_index_at_589_nm": 2.43, "refractive_index_at_589_nm_by_polarisation": {"nearly perpendicular to the bc plane": 2.41, "along b": 2.42, "at 8° from c": 2.47}, "birefringence_at_long_wavelengths": 0.052, "birefringence_at_589_nm": 0.06, "abbe_number": 15, "onset_of_direct_absorption_at_1_per_μm_eV": 3.3, "onset_above_band_gap_eV": 0.04, "onset_of_direct_absorption_at_10_per_μm_eV": 3.99, "direct_absorption_at_589_nm_per_μm": 0, "efficiency_of_an_ideal_solar_cell_0.5_μm_thick_by_direct_absorption_percent": 1.9}, "structure": {"cell": {"a": 6.876, "b": 7.034, "c": 9.194, "beta": 109.22}, "sites": [["Ba", "2e", 0.2087, 0.25, 0.0415], ["Ba", "2e", 0.2951, 0.25, 0.5808], ["Si", "2e", 0.8004, 0.25, 0.2146], ["Se", "2e", 0.589, 0.25, 0.3596], ["Se", "2e", 0.6444, 0.25, 0.9534], ["Se", "4f", 0.011, 0.5051, 0.2768]], "relaxed_in": "r²SCAN+rVV10", "starting_structure": "a calculated one from the Materials Project"}, "ground_state": {"method": "r²SCAN+rVV10", "program": "dft", "energy_above_hull_meV_per_atom": 0, "magnetic_order": "none"}, "notes_on_the_results": {"notes": ["Every transition is moved up by 0.49 eV, which makes the least direct gap 3.27 eV, as in HSE06. That is also its band gap, to within 0.02 eV.", "The transition across r²SCAN+rVV10's least direct gap, at Γ, is allowed: its Kane energy 2|p|²/m is 1.5 eV, as a mean over polarisations.", "Some polarisation reaches 1 per μm at 3.27 eV, and at 3.78 eV all of them do, a spread of 0.51 eV.", "Up to 10 eV, the mean ε₂, smoothed, has a peak of 9.5 at 7.3 eV.", "The remaining notes are on the crystal's structure and ground state.", "Learned potentials relaxed some other structures of this formula and put them higher, and DFT didn't calculate them, so one may still be lower."]}, "run_times": {"this_property": ["HSE06 single point with band energies (14 atoms, 24 k-points, bands at 1 k-point): 1.8 min on 16 vCPUs (Intel Xeon).", "r²SCAN+rVV10 single point with independent-particle optics, 2 runs (14 atoms, 48 k-points): 64 s (1 k-point for the optics, 51 empty bands) and 17 min (94 empty bands) on 4 vCPUs (AMD EPYC).", "Together these used 1.7 vCPU-hours."]}}